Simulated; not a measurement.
{"formula": "Ni3Pt", "space_group": "P4/mmm", "property": "orbital make-up of the electronic states", "method": {"name": "r²SCAN, with Löwdin's projections of the states", "program": "our DFT code", "known_error": "In our tests on 61 crystals, our DFT code and VASP agreed within 0.05 eV on a centre and 1 point on a share nine times in ten, but another choice of orbitals often changes a share by 10 to 60% of itself, and typically moves a centre by 0.1 eV, or by 0.3 for an early metal's d and 0.7 for a metal's p."}, "notes": ["Our DFT code projects the states on free atoms' orbitals, made orthogonal by Löwdin's method, and our own script averages over energy, so counts and shares are approximate.", "A shell's centre is the mean energy of the middle 80% of its filled states, over all its element's atoms, and its marks are the means around their 10% and 90% points. Its count includes its share of the bonds, so a formally empty shell has one too.", "Energies are from the Fermi level, and states are counted down to −12 eV. A shell may have gaps between its marks, so its centre is a mean and needn't be a level. Weight in a distant band can pull a mark far out, and the centre too.", "Densities of states are of both spins, and are converged to about 5%, except beside narrow peaks and in dips. Those at the Fermi level are averaged over about 0.1 eV, so beside a steep edge they take in its tail.", "The rest of the states lies in shells that aren't named, such as most elements' outer s, or in no orbital, as between the atoms. Most metals' empty p shells aren't projected on, so their neighbours' counts and shares take in part of that weight.", "These states are calculated without spin–orbit coupling, which would split Pt 5d.", "The remaining notes are on the crystal's structure and ground state.", "r²SCAN can give a metal moments that are too large, or that the real one lacks, and can choose the wrong order."], "values": {"filled_shells": {"Ni 3d": {"electrons_per_atom": 8.8, "centre_eV": -2.2, "lower_mark_eV": -4.2, "upper_mark_eV": -0.7}, "Pt 5d": {"electrons_per_atom": 9.0, "centre_eV": -3.88, "lower_mark_eV": -6.3, "upper_mark_eV": -0.9}}, "states_at_the_fermi_level_per_eV_per_atom": 1.34, "mean_states_per_eV_per_atom_in_ranges_from_the_fermi_level": {"−1.5 to 0 eV": 1.82, "−0.3 to 0 eV": 1.19, "0 to 0.3 eV": 1.27, "0 to 1.5 eV": 0.66}, "shares_at_the_fermi_level_percent": {"Ni 3d": 81, "Pt 5d": 13, "the rest": 7}, "states_at_the_fermi_level_per_eV_per_atom_of_its_element": {"Ni 3d": 1.44, "Pt 5d": 0.68}}, "structure": {"cell": {"a": 2.628, "c": 6.896}, "sites": [["Ni", "1a", 0, 0, 0], ["Ni", "2h", 0.5, 0.5, 0.2318], ["Pt", "1b", 0, 0, 0.5]], "relaxed_in": "r²SCAN", "starting_structure": "a calculated one from the Alexandria database"}, "ground_state": {"method": "r²SCAN", "program": "our DFT code", "energy_above_hull_meV_per_atom": 69, "magnetic_order": "ferromagnetic"}, "notes_on_the_results": {"notes": ["Within 1.5 eV of the Fermi level the density of states, per eV and atom and averaged over about 0.1 eV, is highest (2.97) at −1.25 eV. Within 1.5 eV of the Fermi level it is lowest (0.25) at the upper end of that range.", "The remaining notes are on the crystal's structure and ground state.", "The crystal lies 69 meV per atom above another structure of this formula, one from the Materials Project in space group Pm-3m."]}, "run_times": {"this_property": ["Our DFT code, r²SCAN single point with density of states (4 atoms, 845 k-points, 6,250-point k-mesh for the density of states, spin-polarised): 49 s on 4 vCPUs (AMD EPYC)."]}}